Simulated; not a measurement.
{"property": "capture of carriers at a defect's level", "host": "monoclinic HfO₂", "formula": "HfO2", "space_group": "P2_1/c", "defect": "C on a site of O next to Ti on a site of Hf", "symbol": "C_O–Ti_Hf", "level": "(+2/+1)", "lies_on": "site 2 of O's 2 kinds (3 Hf at a mean 2.08 Å in the crystal)", "method": "Every value is calculated by DFT, and not measured, in our plane-wave PAW DFT code. Each is under its method's name: the screened hybrid HSE06; DD-r²SCAN, which is r²SCAN with a share of 1/ε∞ = 0.22 of unscreened exact exchange; the middle-range hybrid HISS; or plain r²SCAN, whose gap is too narrow. The cell has 144 sites, on r²SCAN's lattice, with one mean-value k-point and smooth cutoffs centred on 510 eV (HSE06 and HISS) and 540 eV (DD-r²SCAN and r²SCAN). Each charge's start came from a search of many sites, shapes and spins in r²SCAN and HSE06, on an earlier build. HSE06 relaxed those starts. To find two states that a downhill path joins, one charge's structure is then given the other charge and relaxed. Each method relaxed both states at those spins, and followed each along the line through the minima, with closed shells kept unpolarised. Lower electronic states were searched for at both minima's structures, and not at the other points. The points take a looser SCF tolerance than the default, which moved a test's energy by under 0.2 meV. Where the carrier leaves its orbital on the defect, the difference of the two curves is extended as a straight line. Levels have Kumagai and Oba's correction (Phys. Rev. B 89, 195205), and count from that method's own band edges. The ions beyond the cell are added, as a second vibration that a point charge displaces, to the relaxation energies, Huang–Rhys factors, light, barriers and cross-sections. Cross-sections follow Alkauskas, Yan and Van de Walle (Phys. Rev. B 90, 075202), on each method's anharmonic curves. All take HSE06's electron–phonon coupling with the bands within 26 meV of the edge, uncorrected for the cell's charge, and a point charge's Sommerfeld factor at HSE06's harmonic mean mass. That analysis is by our own code. There is no spin–orbit coupling, dispersion term, vibrational entropy or narrowing of the gap by vibrations.", "lab_check": {"result": "This kind missed most of the marks that were set before it was compared with measurements. Only its levels passed. The figures are HSE06's, mostly for Si, Ge and GaN, and no gate oxide or silicon nitride was checked.", "levels": "Passed in HSE06 and DD-r²SCAN, and missed in the other two. 55 of 57 were found, and missed by 0.13 eV on average (10% of the gap), and by up to 0.67. DD-r²SCAN's missed by 0.13, HISS's by 0.18 and r²SCAN's by 0.28. Differences within a host missed by 0.14 eV, which is 90% of their mean size, though those over 0.2 eV had the right sign in 93% of pairs. The only three in oxides (Ga₂O₃ and ZnO) were all about 0.4 eV too shallow (34 to 71% of their depth). HSE06's gaps of GaN and AlN are 8% too narrow, and the other hybrids' 5 to 16% too wide. Oxides' gaps may be further off.", "relaxation_energies": "Missed. 20 were too large by 0.17 eV on average (53% of the measured mean), as an offset and not a factor, and the other hybrids' were larger still. In GaN about 0.07 eV of that comes from how the measured ones are defined. Changes within a host were good to 28%, and those over 0.1 eV had the right sign in 96% of pairs. Ten phonon energies were 37% too low, largely as they leave out the ions beyond the cell.", "light": "Missed. All 16 energies were too low, by 0.45 eV on average (17%; DD-r²SCAN's missed by 12% and HISS's by 11%) and by up to 1.3 in ZnO, though changes over 0.2 eV within a host all had the right sign. Ten widths in GaN were within 11% on average, but their order was unreliable.", "cross_sections": "Missed badly. 30 of 44 got a value. The 16 that release under three times their relaxation energy were off by a median factor of 10, and by up to 10⁵. The other 14 were off by a median factor of about 6,000, and by up to 10¹⁰ or more, nearly all too low, as were all 7 at attractive centres.", "barriers": "Missed. The cross-sections' own had a value for only 11, which missed by 0.02 eV on average, or as much as their size. Of the 16 classical barriers on the curves, 8 were under 0.1 eV, and the rest were 0.12 to 2.3 eV. So a high barrier or a small cross-section here doesn't show that the real capture is slow."}, "known_error": "A random sample, of 69 levels of 25 defects, was repeated in HSE06 in a cell about twice as large, at one k-point. In gaps over 2 eV the levels moved by 0.3% of the gap on average, the relaxation energies by 1.5% of their mean and the barriers by 5% of theirs. In narrower gaps those were 1.3%, 7% and 27%, the last mostly in a few cases. Cross-sections typically moved under twofold, but at worst by over 10⁵ (in Ge). By the later, fuller set of those repeats, about one in nine distances between the minima, and one in seven Huang–Rhys factors, moved by 10% or more. Searching 26 crossings in all coordinates changed their barriers by about 20% of their mean, and lowered 5 by over 0.1 eV. In a small cell, VASP's HSE06 repeated 172 sums of the two relaxation energies to 0.3% of their mean in the wider gaps, and to 0.5% in the narrower. In one more it ended in another electronic state, and was 55% higher. A barrier that rests on an extended curve is rough. Searching 61 defects again, with three times the random moves, found a lower state at 7 of their 183 stable charges (4%).", "definitions": "Q is the mass-weighted distance along the straight line from the higher charge's minimum (x = 0) to the lower's (x = 1). A charge's relaxation energy is its energy at the other's structure above its own minimum. Its phonon energy is from the cell's curvature along Q about that minimum, and its Huang–Rhys factor counts the phonons in its relaxation. A barrier on the curves is the least classical energy at which the two states meet, with the carrier at its band's edge. Tunnelling or a crossing off the line can make a real activation energy far lower, and a repulsive centre's field adds to it. Marcus's is (released − λ)²/4λ, for the mean relaxation energy λ, where the two are within twofold. A capture is inverted if it releases more than the final charge's relaxation energy. Light's energies are vertical ones, between the level and that band's edge. They're given where they lie in the gap and both charges keep the carrier on the defect, and don't show that it glows. A width is at half height, for a Gaussian. It takes one vibration along the line for all those in the cell, and so is narrower than they would give wherever soft and stiff ones both take part. A cross-section is for direct capture by many phonons alone, into one final structure, and is the coefficient over √(3kT/m), with the density-of-states mass. It leaves out capture through excited or hydrogen-like states, other vibrations, Auger capture and light, so a real one can be far larger. The carrier is taken to be in its band, though many oxides trap holes by themselves. A host's atom between the sites, with an empty site beside it, has sometimes just swung aside by about 1 Å, with its bonds whole. A small v is a vacancy.", "notes_with_values_in_HSE06_unless_they_name_another_method": ["In this host HSE06 traps a hole with no defect, about 0.11 eV from its band's edge. So a defect binds one only by as much as its level is deeper than that.", "Some of these results are doubtful; see the notes after them."], "band_gap_eV": {"HSE06": 5.72, "DD-r²SCAN": 6.58, "HISS": 6.58, "r²SCAN": 4.59}, "level_above_valence_band_eV": {"HSE06": 3.98, "DD-r²SCAN": 4.33, "HISS": 4.31, "r²SCAN": 3.38}, "distance_between_the_minima_u½Å": {"HSE06": 1.75, "DD-r²SCAN": 1.73, "HISS": 1.78, "r²SCAN": 1.65}, "longest_move_of_an_atom_Å": {"HSE06": 0.14, "DD-r²SCAN": 0.14, "HISS": 0.14, "r²SCAN": 0.13}, "part_of_each_relaxation_energy_from_ions_beyond_the_cell_eV": 0.28, "states": [{"charge": 2, "net_spin_μB": 0, "structure_in_HSE06": "One C lies between the sites, with 2 O at 1.45 to 1.47 Å, 1 Ti at 1.95 Å and 2 Hf at 2.42 to 2.74 Å. One Ti lies 0.39 Å from a 7-fold site of Hf, with 1 C at 1.95 Å and 6 O at 1.95 to 2.30 Å. A 3-fold site of O is empty, 1.03 Å from the C and 2.32 Å from the Ti. Those two atoms are 1.95 Å apart.", "relaxation_energy_eV": {"HSE06": 0.96, "DD-r²SCAN": 0.99, "HISS": 1.02, "r²SCAN": 0.88}, "phonon_energy_meV": {"HSE06": 44, "DD-r²SCAN": 45, "HISS": 45, "r²SCAN": 44}, "Huang_Rhys_factor": {"HSE06": 19.0, "DD-r²SCAN": 19.0, "HISS": 20.0, "r²SCAN": 17.0}}, {"charge": 1, "net_spin_μB": 1, "structure_in_HSE06": "One C lies 0.97 Å from a 3-fold site of O, with 2 O at 1.48 to 1.51 Å, 1 Ti at 1.98 Å and 2 Hf at 2.34 to 2.75 Å. One Ti lies 0.34 Å from a 7-fold site of Hf, with 1 C at 1.98 Å and 6 O at 2.04 to 2.26 Å. Those two atoms are 1.98 Å apart.", "relaxation_energy_eV": {"HSE06": 0.95, "DD-r²SCAN": 0.98, "HISS": 1.02, "r²SCAN": 0.84}, "phonon_energy_meV": {"HSE06": 42, "DD-r²SCAN": 44, "HISS": 44, "r²SCAN": 42}, "Huang_Rhys_factor": {"HSE06": 19.0, "DD-r²SCAN": 19.0, "HISS": 20.0, "r²SCAN": 17.0}}], "electron_capture": {"reaction": "C_O–Ti_Hf(+2) + e⁻ → C_O–Ti_Hf(+1)", "centre": "attractive", "energy_released_eV": {"HSE06": 1.74, "DD-r²SCAN": 2.25, "HISS": 2.26, "r²SCAN": 1.2}, "barrier_rests_on_an_extended_curve_in": "DD-r²SCAN and r²SCAN", "barrier_on_the_curves_eV": {"r²SCAN": 0.05}, "Marcus's_barrier_eV": {"HSE06": 0.16, "DD-r²SCAN": 0.4, "HISS": 0.38, "r²SCAN": 0.03}, "emitted_light_eV": {"HSE06": 0.79, "DD-r²SCAN": 1.26, "HISS": 1.24, "r²SCAN": 0.36}, "its_width_at_0_K_eV": {"HSE06": 0.53, "DD-r²SCAN": 0.55, "HISS": 0.56}, "absorbed_light_that_frees_the_carrier_eV": {"HSE06": 2.69, "DD-r²SCAN": 3.24, "HISS": 3.28, "r²SCAN": 2.09}, "doubts_on_the_cross_section": "An attractive centre often captures much faster through its hydrogen-like states.", "direct_multiphonon_cross_section_at_300_K_cm²": {"HSE06": 1.6e-15, "DD-r²SCAN": 1.1e-17, "HISS": 2e-17, "r²SCAN": 2.4e-14}, "its_range_among_the_hybrids_in_decades": 2.2, "in_HSE06": {"coupling_eV_per_u½Å": 0.019, "coupling_taken_at": "C_O–Ti_Hf(+1)", "Sommerfeld_factor_at_300_K": 21.0, "coefficient_at_300_K_cm³_per_s": 1.5e-08, "cross_section_cm²": {"150 K": 1.7e-15, "450 K": 2e-15}, "its_activation_energy_near_300_K_eV": 0.01}}, "hole_capture": {"reaction": "C_O–Ti_Hf(+1) + h⁺ → C_O–Ti_Hf(+2)", "centre": "repulsive", "energy_released_eV": {"HSE06": 3.98, "DD-r²SCAN": 4.33, "HISS": 4.31, "r²SCAN": 3.38}, "barrier_on_the_curves_eV": {"HSE06": "over 2.5", "DD-r²SCAN": "over 2.5", "HISS": "over 2.5"}, "Marcus's_barrier_eV": {"HSE06": 2.41, "DD-r²SCAN": "over 2.5", "HISS": "over 2.5", "r²SCAN": 1.85}, "emitted_light_eV": {"HSE06": 3.03, "DD-r²SCAN": 3.34, "HISS": 3.29, "r²SCAN": 2.5}, "its_width_at_0_K_eV": {"HSE06": 0.54, "DD-r²SCAN": 0.55, "HISS": 0.55, "r²SCAN": 0.52}, "absorbed_light_that_frees_the_carrier_eV": {"HSE06": 4.93, "DD-r²SCAN": 5.32, "HISS": 5.34, "r²SCAN": 4.22}, "doubts_on_the_cross_section": "In HSE06 the capture releases over three times its relaxation energy, where one vibration gives far too little, and other routes usually take over. The coupling along the line is very weak, as it is where symmetry forbids it, so other vibrations, or a band just past the edge, may carry the capture.", "direct_multiphonon_cross_section_at_300_K_cm²": {"HSE06": "under 1e-24", "DD-r²SCAN": "under 1e-24", "HISS": "under 1e-24", "r²SCAN": "under 1e-24"}, "in_HSE06": {"coupling_eV_per_u½Å": 0.0021, "coupling_taken_at": "C_O–Ti_Hf(+2)", "Sommerfeld_factor_at_300_K": 0.0014}}, "agreement_between_methods": {"the_level_lies": {"in the gap's upper half": "HSE06, DD-r²SCAN, HISS and r²SCAN"}, "the_lower_barrier_on_the_curves_is": {"the electron's": "HSE06, DD-r²SCAN, HISS and r²SCAN"}, "the_electron's_capture_is": {"inverted": "HSE06, DD-r²SCAN, HISS and r²SCAN"}, "the_hole's_capture_is": {"inverted": "HSE06, DD-r²SCAN, HISS and r²SCAN"}, "range_of_λ_among_the_hybrids_as_percent_of_its_mean": 7}, "atoms_in_HSE06": {"orbital_that_takes_the_carrier": "By Löwdin's projections at x = 0.5 and one k-point, which can make like atoms differ, it has 87% on Ti1 (mostly d), and 0% on the half of the atoms that is furthest from the defect.", "bonds_and_near_distances_that_change_most_Å_from_+2_to_+1": ["O4–Ti1 1.984 → 2.095", "Hf4–O1 2.510 → 2.407", "O1–Ti1 2.084 → 2.183", "O6–Ti1 2.050 → 2.142", "O3–Ti1 1.948 → 2.039", "Hf3–O1 2.297 → 2.220"], "columns": "atom | place at x = 0, in Å from the defect's middle | move to x = 1, in Å | moments at x = 0 and 1, in μB | Bader charges likewise", "nearest_atoms": ["C1 | 0.62 0.10 0.30 | 0.07 0.02 -0.07 | 0.00 -0.01 | 0.18 -0.01", "O1 | 0.95 -1.31 0.32 | 0.14 0.01 0.00 | 0.00 0.00 | -1.24 -1.25", "O2 | 0.25 0.22 1.72 | 0.02 0.02 -0.04 | 0.00 0.01 | -1.25 -1.25", "O3 | -1.42 -2.22 -1.17 | -0.03 -0.04 -0.05 | 0.00 0.02 | -1.37 -1.40", "O4 | -2.28 0.34 1.21 | -0.07 0.04 0.06 | 0.00 0.02 | -1.38 -1.41", "O5 | -1.76 0.29 -1.36 | -0.08 0.02 -0.04 | 0.00 0.02 | -1.39 -1.41", "O6 | -1.79 -2.29 1.45 | -0.06 -0.06 0.00 | 0.00 0.02 | -1.39 -1.40", "Hf1 | 2.26 1.83 -0.13 | 0.00 0.00 0.01 | 0.00 -0.01 | 2.71 2.69", "Hf2 | -0.33 1.44 -2.44 | -0.01 -0.03 0.03 | 0.00 0.01 | 2.76 2.75", "O7 | 1.39 2.41 -1.97 | 0.00 0.00 0.00 | 0.00 0.00 | -1.37 -1.38", "O8 | 2.95 0.38 1.26 | 0.04 0.02 0.01 | 0.00 0.00 | -1.39 -1.39", "O9 | 0.87 -0.10 -3.02 | 0.01 0.00 -0.01 | 0.00 0.00 | -1.36 -1.36", "O10 | 0.97 3.24 0.56 | 0.01 0.01 0.00 | 0.00 0.00 | -1.36 -1.36", "Hf3 | 1.81 -1.15 2.44 | -0.01 0.01 -0.03 | 0.00 0.00 | 2.77 2.76", "Hf4 | 2.23 -3.39 -0.27 | -0.02 0.04 0.01 | 0.00 0.00 | 2.78 2.78"]}, "curves_in_HSE06": {"columns": "x | Q in u½Å | the cell's energy in eV above its own minimum, of C_O–Ti_Hf(+2) | of C_O–Ti_Hf(+1). Brackets mark a point that the curve leaves out, as one charge's electrons are changing their state there or before it, and a dash one that wasn't obtained.", "points": ["-1.85 | -3.23 | 2.612 | –", "-1.38 | -2.40 | 1.409 | –", "-0.91 | -1.59 | 0.608 | (2.110)", "-0.45 | -0.79 | 0.145 | 1.402", "0.00 | 0.00 | 0.000 | 0.665", "0.25 | 0.44 | 0.043 | 0.372", "0.50 | 0.87 | 0.171 | 0.165", "0.75 | 1.31 | 0.381 | 0.041", "1.00 | 1.75 | 0.672 | 0.000", "1.46 | 2.55 | 1.409 | 0.138", "1.97 | 3.43 | 2.502 | 0.596", "2.49 | 4.34 | 3.927 | 1.395", "3.04 | 5.31 | 5.749 | 2.593"]}, "host_crystal": {"primitive_cell_Å": ["5.1136 0.0000 -0.0068", "0.0000 5.1816 0.0000", "-0.8647 0.0000 5.2237"], "supercell_matrix": [[-1, 2, -1], [1, 2, 1], [2, -1, -1]], "nearest_image_Å": 12.4, "means_over_directions_in_r²SCAN": {"optical_permittivity": 4.55, "static_permittivity": 17.6, "mean_longitudinal_optical_phonon_meV": 83}, "masses_of_one_band_and_valley_in_HSE06": {"electron": {"density_of_states": 1.6, "harmonic_mean": 1.3}, "hole": {"density_of_states": 3.1, "harmonic_mean": 2.7}}}, "notes_on_the_results": {"notes_with_values_in_HSE06_unless_they_name_another_method": ["In C_O–Ti_Hf(+2), C has left its site.", "This C_O–Ti_Hf(+1) lies 0.68 eV above the lowest that was found at that charge, and so is metastable. The level between the two charges' lowest states is at 3.31 eV from the valence band's edge.", "C_O–Ti_Hf(+1) is never the lowest charge (a negative U), by at least 0.11 eV: +2 and -2 are equal at 3.20 eV from the valence band's edge, though their lowest states and its own aren't all on one kind of site."]}, "run_times": ["HSE06 relaxation and search for lower electronic states in our DFT code, 4 runs (144 atoms): 36 to 44 s each on one H100.", "HSE06 in our DFT code: both charges' relaxations, the points of both curves, and the searches for lower electronic states (144 atoms): 302 s on one H100.", "HSE06 relaxation of the perfect supercell, and band edges in the primitive cell, in our DFT code (144 atoms): 19 s on one H200.", "HSE06 electron–phonon couplings with the band edges in our DFT code (144 atoms): 181 s on one H100.", "DD-r²SCAN in our DFT code: both charges' relaxations, the points of both curves, and the searches for lower electronic states (144 atoms): 333 s on one H100.", "DD-r²SCAN relaxation of the perfect supercell, and band edges in the primitive cell, in our DFT code (144 atoms): 17 s on one H200.", "HISS in our DFT code: both charges' relaxations, the points of both curves, and the searches for lower electronic states (144 atoms): 462 s on one H100.", "HISS relaxation of the perfect supercell, and band edges in the primitive cell, in our DFT code (144 atoms): 49 s on one H200.", "r²SCAN in our DFT code: both charges' relaxations, the points of both curves, and the searches for lower electronic states (144 atoms): 1,500 s on 32 vCPUs (AMD EPYC 9755).", "r²SCAN relaxation of the perfect supercell, and band edges in the primitive cell, in our DFT code (144 atoms): 20 s on 32 vCPUs (AMD EPYC)."]}